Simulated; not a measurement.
{"formula": "C12H14O2", "space_group": "P-1", "property": "band gap under pressure", "method": {"name": "r²SCAN+rVV10, from cells of slightly less and more volume with the shape and atoms relaxed, at 0 K", "program": "dft", "known_error": "In our tests of r²SCAN on nine mostly stiff crystals without moments, the gap's dE/d ln V was on average 1.0 eV from the measured one and its dE/dP 7 meV per GPa, though a soft crystal's error per GPa can be many times that."}, "notes": ["Its molecules, chains or layers are only weakly bound to one another, so the modulus, and any slope per GPa, is rough.", "The remaining notes are on the crystal's structure and ground state.", "In a crystal of molecules, the gap in r²SCAN+rVV10 was typically 35 to 45% narrower than by G₀W₀ in our tests."], "structure": {"cell": {"a": 5.523, "b": 7.9, "c": 11.735, "alpha": 102.84, "beta": 101.51, "gamma": 98.99}, "sites": [["C", "2i", 0.0538, 0.0258, 0.3411], ["C", "2i", 0.0576, 0.2705, 0.0735], ["C", "2i", 0.0487, 0.2004, 0.3986], ["C", "2i", 0.1517, 0.7232, 0.6441], ["C", "2i", 0.1444, 0.0728, 0.7549], ["C", "2i", 0.1641, 0.6415, 0.9489], ["C", "2i", 0.3484, 0.8233, 0.7387], ["C", "2i", 0.3523, 0.0007, 0.7956], ["C", "2i", 0.3899, 0.7307, 0.044], ["C", "2i", 0.4288, 0.2336, 0.5507], ["C", "2i", 0.4249, 0.6253, 0.3372], ["C", "2i", 0.4295, 0.9009, 0.1091], ["H", "2i", -0.0321, 0.8063, 0.8612], ["H", "2i", 0.0793, 0.1821, -0.0077], ["H", "2i", 0.1512, 0.5868, 0.6006], ["H", "2i", 0.1386, 0.2085, 0.7969], ["H", "2i", 0.2105, 0.9666, 0.3713], ["H", "2i", 0.2283, 0.3737, 0.1126], ["H", "2i", 0.2644, 0.668, 0.2897], ["H", "2i", 0.2846, 0.9761, 0.09], ["H", "2i", 0.3481, 0.112, 0.5719], ["H", "2i", 0.3518, 0.5044, 0.3607], ["H", "2i", 0.5048, 0.7641, 0.7702], ["H", "2i", 0.4537, 0.4051, 0.7243], ["H", "2i", 0.4692, 0.3493, 0.9413], ["H", "2i", 0.4542, 0.7986, 0.5128], ["O", "2i", 0.1541, 0.4926, 0.885], ["O", "2i", 0.2258, 0.3052, 0.4952]], "relaxed_in": "r²SCAN+rVV10", "starting_structure": "a measured one from the Crystallography Open Database"}, "values": {"gap_slope_with_pressure_meV_per_GPa": -102, "gap_slope_with_log_volume_eV": 1.2, "least_direct_gap_slope_with_log_volume_eV": 1.16, "hydrostatic_bulk_modulus_GPa": 11.8}, "ground_state": {"method": "r²SCAN+rVV10", "program": "dft", "energy_above_hull_meV_per_atom": 168, "band_gap_eV": 2.47, "magnetic_order": "none"}, "notes_on_the_results": {"notes": ["With 2% less and more volume (steps of 0.02 in ln V), and the shape and atoms relaxed, the pressure changes by +0.26 and −0.22 GPa, which is a bulk modulus of 11.8 GPa. Each 1% of volume changes a by 0.53%, b by 0.32% and c by 0.25%, and the angles too.", "The r²SCAN+rVV10 gap changes by −24 meV when squeezed and by +24 meV when stretched, so dE/d ln V is 1.20 eV and dE/dP is −101.8 meV per GPa.", "The least direct gap changes by −23 meV when squeezed and by +23 meV when stretched, so its dE/d ln V is 1.16 eV and its dE/dP is −98.1 meV per GPa.", "The remaining notes are on the crystal's structure and ground state.", "Its volume ends 9% smaller than in the measured structure from which it began. The calculation leaves out thermal and zero-point expansion."]}, "run_times": {"this_property": ["r²SCAN+rVV10 relaxation in a fixed cell, 11 runs (56 atoms, 105 k-points): from 20 s (1 step) to 1.7 min (10 steps) on 16 vCPUs, summing to 10 min.", "r²SCAN+rVV10 single point with band energies, 3 runs (56 atoms, 24 k-points, bands at 47 k-points): 9 to 15 s each on 16 vCPUs, summing to 36 s.", "Together these used 2.9 vCPU-hours."]}}